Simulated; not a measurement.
{"formula": "Sc4PdAl3", "space_group": "P4/mmm", "property": "relaxed structure and formation energy", "method": {"name": "r²SCAN", "program": "dft", "known_error": "On alloys and other crystals with few anions or none in our tests, it missed measured formation enthalpies by 0.05 eV per atom and volumes by 1.5% on average. Its competing phases and elements may have used any of our builds. Put on one zero, their energies agreed within 0.13 meV per atom in nine of ten, but about one magnetic run in fifty ended in another state."}, "notes": ["A learned potential took the relaxation's first steps, and DFT finished it. No distortion of lower symmetry was looked for, except any that an order of spins or orbitals brings, so the crystal may be unstable against one.", "The hull is built from a list of measured and predicted phases of these elements, in the same method. Most of those were relaxed by a learned potential and then loosely by DFT, which in a few left the potential's cell as it was.", "In our tests the cohesive energies of 22 transition metals missed by 0.4 eV per atom on average, and a compound carries its elements' errors in proportion.", "The states at the Fermi level are averaged over about 0.1 eV.", "A label such as Sc1 counts that element's sites, in the structure's order.", "The formation energy is relative to hcp Sc (ferromagnetic in r²SCAN, unlike the real metal; the moments lower that metal by about 40 meV per Sc atom), fcc Pd (ferromagnetic in r²SCAN, unlike the real metal; the moments lower that metal by about 10 meV per Pd atom) and fcc Al.", "Our list of phases has no other structure of this formula, so none was compared."], "structure": {"cell": {"a": 3.373, "c": 13.275}, "sites": [["Sc", "2g", 0, 0, 0.1184], ["Sc", "2g", 0, 0, 0.3732], ["Pd", "1c", 0.5, 0.5, 0], ["Al", "1d", 0.5, 0.5, 0.5], ["Al", "2h", 0.5, 0.5, 0.2464]], "relaxed_in": "r²SCAN", "before_relaxation": {"source": "a calculated one from the Alexandria database", "space_group": "P4/mmm", "cell": {"a": 3.364, "c": 13.453}, "sites": [["Sc", "2g", 0, 0, 0.1188], ["Sc", "2g", 0, 0, 0.3731], ["Pd", "1c", 0.5, 0.5, 0], ["Al", "1d", 0.5, 0.5, 0.5], ["Al", "2h", 0.5, 0.5, 0.2464]]}}, "values": {"formation_energy_eV_per_atom": -0.586, "energy_above_hull_meV_per_atom": 22, "cohesive_energy_eV_per_atom": 4.46, "band_gap_eV": 0.0, "states_at_fermi_level_per_eV_per_atom": 0.37, "unenhanced_sommerfeld_coefficient_mJ_per_K2_per_mol_of_atoms": 0.88, "density_g_per_cm3": 4.04, "volume_Å3_per_atom": 18.88, "magnetic_order": "none", "dimensions_of_bonding": 3, "is_polar": false, "nearest_neighbours_Å": {"Sc–Pd": 2.86, "Sc–Al": 2.92}, "neighbours": {"Sc1": "4 Pd at 2.86 Å, 4 Al at 2.93 Å and 6 Sc (1 at 3.14, 4 at 3.37 and 1 at 3.38 Å)", "Sc2": "8 Al at 2.92 Å and 6 Sc (5 at 3.37 and 1 at 3.38 Å)", "Pd": "8 Sc at 2.86 Å and 2 Al at 3.27 Å", "Al1": "8 Sc at 2.92 Å [cube]", "Al2": "8 Sc (4 at 2.92 and 4 at 2.93 Å) and 1 Pd at 3.27 Å"}, "shortest_distances_of_other_pairs_Å": {"Al–Al": 3.37, "Pd–Pd": 3.37}, "lowest_mixture_of_other_formulas": [{"formula": "Sc11Pd4Al9", "space_group": "Cmmm", "share_of_atoms": 0.75, "formation_energy_eV_per_atom": -0.677, "structure_is_from": "Alexandria"}, {"formula": "Sc2Al", "space_group": "P6_3/mmc", "share_of_atoms": 0.188, "formation_energy_eV_per_atom": -0.376, "structure_is_from": "the Materials Project"}, {"formula": "ScAl", "space_group": "Pbam", "share_of_atoms": 0.062, "formation_energy_eV_per_atom": -0.479, "structure_is_from": "OQMD"}], "energy_above_that_mixture_meV_per_atom": 22}, "notes_on_the_results": {"notes": ["The relaxed crystal is itself among the listed phases, one from Alexandria.", "No lower state came from starting with parallel spins."]}, "run_times": {"relaxation_and_ground_state": ["The learned potential PET-MAD, first guess at the structure, which DFT may not use (8 atoms): 11 s on 4 vCPUs (AMD EPYC).", "r²SCAN single point, 5 runs (8 atoms): from 8 s (256 k-points, light settings) to 15 s (576 k-points) on 4 vCPUs (AMD EPYC), summing to 61 s.", "r²SCAN relaxation (8 atoms, 256 k-points, 6 steps): 17 s on 4 vCPUs (AMD EPYC).", "r²SCAN single point with band energies (8 atoms, 288 k-points, bands at 162 k-points): 19 s on 4 vCPUs (AMD EPYC).", "Together these used 7.2 vCPU-minutes."]}}